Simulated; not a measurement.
{"formula": "Ac2ScMoO6", "space_group": "P2_1/c", "property": "band gap", "method": {"name": "HSE06, without phonons or spin–orbit coupling", "program": "dft", "known_error": "In our one test on a magnet of a 4d or 5d metal HSE06's gap was about 2 eV wider than the measured one, and in 44 magnetic insulators of 3d metals it missed by 0.7 eV on average."}, "notes": ["Excitations within a partly filled d shell can absorb light far below this gap.", "Spin–orbit coupling, which is left out, may change this gap.", "An atomic sphere holds only a third to three quarters of a 4d or 5d ion's spin.", "Coordinates of k are in the reciprocal axes of the conventional cell.", "The remaining notes are on the crystal's structure and ground state.", "The gap in r²SCAN+U may be too narrow, but a U on Mo or W can also open a gap in a crystal that is really a metal.", "r²SCAN+U can choose the wrong magnetic order, or give one to a crystal that really has none."], "caution": "Some of these results are doubtful; see the notes after them.", "structure": {"cell": {"a": 5.816, "b": 5.851, "c": 10.067, "beta": 125.18}, "sites": [["Sc", "2a", 0, 0, 0], ["Ac", "4e", 0.243, 0.0342, 0.7502], ["Mo", "2d", 0.5, 0, 0.5], ["O", "4e", 0.1673, 0.2149, 0.4562], ["O", "4e", 0.2428, 0.7114, 0.458], ["O", "4e", 0.3276, 0.0218, 0.2478]], "relaxed_in": "r²SCAN+U (U = 2.7 eV on Mo)", "starting_structure": "a calculated one from the Alexandria database"}, "values": {"band_gap_eV": 2.78, "gap_type": "indirect", "valence_top_at": "zone-boundary point k = (0.5, 0.5, 0)", "conduction_bottom_at": "Γ", "least_direct_gap_eV": 3.01, "least_direct_gap_at": "zone-boundary point k = (0, 0, 0.5)", "band_gap_with_spin_orbit_eV": null, "sizes_of_the_largest_moments_within_atomic_spheres_μB": {"Mo": 1.67}}, "ground_state": {"method": "r²SCAN+U", "program": "dft", "energy_above_hull_meV_per_atom": 0, "band_gap_eV": 3.01, "band_gap_with_spin_orbit_eV": 3.0, "magnetic_order": "antiferromagnetic"}, "notes_on_the_results": {"notes": ["HSE06 can hold up moments and open a false gap in a compound of a 4d or 5d metal that is really a metal, as many ruthenates and molybdates are.", "HSE06 with spin–orbit coupling isn't set up here for magnets. The change that the coupling makes in r²SCAN+U would leave a gap of 2.78 eV, but what it does to this partly filled shell there needn't hold in HSE06."]}, "run_times": {"this_property": ["HSE06 single point with band energies (20 atoms, 24 k-points, bands at 6 k-points, spin-polarised): 65 s on 32 vCPUs (Intel Xeon).", "PBEsol+U single point (20 atoms, 8 k-points, spin-polarised): 25 s on 4 vCPUs (Intel Xeon).", "HSE06 single point (20 atoms, 24 k-points, spin-polarised): 63 s on 16 vCPUs (Intel Xeon).", "Together these used 53 vCPU-minutes."]}}